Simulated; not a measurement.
{"formula": "Ag2SnTe2", "space_group": "C2/c", "property": "band gap under pressure", "method": {"name": "r²SCAN+rVV10, from cells of slightly less and more volume with the shape and atoms relaxed, at 0 K", "program": "dft", "known_error": "In our tests of r²SCAN on nine mostly stiff crystals without moments, the gap's dE/d ln V was on average 1.0 eV from the measured one and its dE/dP 7 meV per GPa, though a soft crystal's error per GPa can be many times that."}, "notes": ["The slopes leave out spin–orbit coupling, which can change them.", "The remaining notes are on the crystal's structure and ground state.", "r²SCAN+rVV10 puts Cu's and Ag's filled d levels too high, so such a compound's gap is typically 0.6 to 1.1 eV too narrow, and can close."], "caution": "Some of these results are doubtful; see the notes after them.", "structure": {"cell": {"a": 8.998, "b": 13.296, "c": 6.329, "beta": 131.1}, "sites": [["Ag", "8f", 0.1679, 0.037, 0.0572], ["Sn", "4e", 0, 0.3907, 0.25], ["Te", "4e", 0, 0.1448, 0.25], ["Te", "4e", 0, 0.6374, 0.25]], "relaxed_in": "r²SCAN+rVV10", "starting_structure": "a calculated one from the Alexandria database"}, "values": {"gap_slope_with_pressure_meV_per_GPa": -115, "gap_slope_with_log_volume_eV": 2.89, "least_direct_gap_slope_with_log_volume_eV": 2.76, "hydrostatic_bulk_modulus_GPa": 25.1}, "ground_state": {"method": "r²SCAN+rVV10", "program": "dft", "energy_above_hull_meV_per_atom": 102, "band_gap_eV": 0.37, "band_gap_with_spin_orbit_eV": 0.36, "magnetic_order": "none"}, "notes_on_the_results": {"notes": ["With 1% less and more volume (steps of 0.01 in ln V), and the shape and atoms relaxed, the pressure changes by +0.27 and −0.24 GPa, which is a bulk modulus of 25.1 GPa. Each 1% of volume changes a by 0.18%, b by 0.45% and c by 0.19%, and the angles too.", "The r²SCAN+rVV10 gap changes by −27 meV when squeezed and by +30 meV when stretched, so dE/d ln V is 2.89 eV and dE/dP is −114.9 meV per GPa.", "The least direct gap changes by −27 meV when squeezed and by +29 meV when stretched, so its dE/d ln V is 2.76 eV and its dE/dP is −110.0 meV per GPa.", "Its elastic constants didn't settle whether the structure is mechanically stable, and these results are for it with its symmetry kept."]}, "run_times": {"this_property": ["r²SCAN+rVV10 relaxation in a fixed cell, 9 runs (10 atoms, 144 k-points): from 10 s (1 step) to 24 s (4 steps) on 16 vCPUs (AMD EPYC), summing to 2.4 min.", "r²SCAN+rVV10 single point with band energies, 3 runs (10 atoms, bands at 63 k-points): from 10 s (75 k-points) to 11 s (90 k-points) on 16 vCPUs (AMD EPYC), summing to 31 s.", "Together these used 47 vCPU-minutes."]}}